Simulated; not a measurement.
{"series": "Zn0.67Mg0.33O with 2n Al on cation sites and n cation vacancies, in a cell of 48 formula units, stress-free", "what_changes": "the number n", "about": "These values are gathered from the members' own records, and the series may have further members that aren't given here. A pair of members is compared in the methods that have both. The methods disagree on it if two put it in opposite orders, each by more than any stated margin, and it's otherwise too close to tell if one is within that margin. Signs are counted likewise. A percentage is null where the mean size is within the margin. Agreement between methods doesn't show that they're right.", "quantities": [{"quantity": "the rock salt phase's energy over the wurtzite phase's, in meV per formula unit", "methods_and_checks": ["DFT, from structures that the learned potential PET-MAD proposed. Each semilocal functional has its own relaxations, and any other method is a single point on those of r²SCAN+rVV10. Rock salt's cations are always quasi-random. The nearest checks against measurements follow, for r²SCAN+rVV10. The dopant's share past which rock salt is lower than wurtzite, against where it first appears in films: 33% off on 4 values (mark 25%). This missed our marks. It's 49% against 35 to 40% in AlScN, 37% against 58% in ZnMgO, and 19% against 30% in AlCrN."], "members": [{"member": "n = 0 (Zn32Mg16O48)", "r²SCAN+rVV10": 15.5, "r²SCAN": 65.0, "PBEsol": 72.9, "LDA": 50.8, "HSE06": 116.6}, {"member": "n = 1 (Zn29Mg16Al2O48)", "r²SCAN+rVV10": -11.4, "r²SCAN": 36.5, "PBEsol": 38.8, "LDA": 13.4, "HSE06": 84.3}, {"member": "n = 2 (Zn26Mg16Al4O48)", "r²SCAN+rVV10": -36.8, "r²SCAN": 8.4, "PBEsol": 6.5, "LDA": -21.0, "HSE06": 50.1}, {"member": "n = 3 (Zn23Mg16Al6O48)", "r²SCAN+rVV10": -39.2, "r²SCAN": 5.5, "PBEsol": -5.4, "LDA": -36.8, "HSE06": 46.3}], "agreement": {"margin": 2.0, "all methods": {"on_each_member's_sign": {"agree": 1, "disagree": 3}, "on_each_pair's_order": {"agree": 6, "disagree": 0}}, "r²SCAN against r²SCAN+rVV10": {"on_each_member's_sign": {"agree": 1, "disagree": 3}, "on_each_pair's_order": {"agree": 6, "disagree": 0}, "mean_difference": 46.8, "mean_absolute_difference_as_percent_of_the_mean_size": 182.0, "mean_absolute_difference_in_changes_between_members_as_percent_of_their_mean_size": 9.0}, "PBEsol against r²SCAN+rVV10": {"on_each_member's_sign": {"agree": 2, "disagree": 2}, "on_each_pair's_order": {"agree": 6, "disagree": 0}, "mean_difference": 46.2, "mean_absolute_difference_as_percent_of_the_mean_size": 179.5, "mean_absolute_difference_in_changes_between_members_as_percent_of_their_mean_size": 41.0}, "LDA against r²SCAN+rVV10": {"on_each_member's_sign": {"agree": 3, "disagree": 1}, "on_each_pair's_order": {"agree": 6, "disagree": 0}, "mean_difference": 19.6, "mean_absolute_difference_as_percent_of_the_mean_size": 76.1, "mean_absolute_difference_in_changes_between_members_as_percent_of_their_mean_size": 56.8}, "HSE06 against r²SCAN+rVV10": {"on_each_member's_sign": {"agree": 1, "disagree": 3}, "on_each_pair's_order": {"agree": 6, "disagree": 0}, "mean_difference": 92.3, "mean_absolute_difference_as_percent_of_the_mean_size": 358.8, "mean_absolute_difference_in_changes_between_members_as_percent_of_their_mean_size": 29.3}}}, {"quantity": "the wurtzite phase's gap, in eV", "methods_and_checks": ["DFT, from structures that the learned potential PET-MAD proposed. Each semilocal functional has its own relaxations, and any other method is a single point on those of r²SCAN+rVV10. The gap counts a defect's level. The nearest checks against measurements follow. The HSE06 gap, against AlScN, AlBN, AlYN and ZnMgO films: 12% off on 13 values (mark 10%); the changes are 39% off; 7 of 8 go the right way. This missed our marks."], "members": [{"member": "n = 0 (Zn32Mg16O48)", "r²SCAN+rVV10": 2.03, "r²SCAN": 2.07, "PBEsol": 1.48, "LDA": 1.59, "HSE06": 3.34}, {"member": "n = 1 (Zn29Mg16Al2O48)", "r²SCAN+rVV10": 1.63, "r²SCAN": 1.66, "PBEsol": 1.08, "LDA": 1.21, "HSE06": 2.83}, {"member": "n = 2 (Zn26Mg16Al4O48)", "r²SCAN+rVV10": 1.69, "r²SCAN": 1.69, "PBEsol": 1.11, "LDA": 1.25, "HSE06": 2.88}, {"member": "n = 3 (Zn23Mg16Al6O48)", "r²SCAN+rVV10": 1.95, "r²SCAN": 1.97, "PBEsol": 1.38, "LDA": 1.49, "HSE06": 3.17}], "agreement": {"margin": 0.03, "all methods": {"on_each_member's_sign": {"agree": 4, "disagree": 0}, "on_each_pair's_order": {"agree": 5, "disagree": 0, "too_close_to_tell": 1}}, "r²SCAN against r²SCAN+rVV10": {"on_each_member's_sign": {"agree": 4, "disagree": 0}, "on_each_pair's_order": {"agree": 5, "disagree": 0, "too_close_to_tell": 1}, "mean_difference": 0.0225, "mean_absolute_difference_as_percent_of_the_mean_size": 1.2, "mean_absolute_difference_in_changes_between_members_as_percent_of_their_mean_size": 8.9}, "PBEsol against r²SCAN+rVV10": {"on_each_member's_sign": {"agree": 4, "disagree": 0}, "on_each_pair's_order": {"agree": 5, "disagree": 0, "too_close_to_tell": 1}, "mean_difference": -0.562, "mean_absolute_difference_as_percent_of_the_mean_size": 30.8, "mean_absolute_difference_in_changes_between_members_as_percent_of_their_mean_size": 7.5}, "LDA against r²SCAN+rVV10": {"on_each_member's_sign": {"agree": 4, "disagree": 0}, "on_each_pair's_order": {"agree": 6, "disagree": 0}, "mean_difference": -0.44, "mean_absolute_difference_as_percent_of_the_mean_size": 24.1, "mean_absolute_difference_in_changes_between_members_as_percent_of_their_mean_size": 8.2}, "HSE06 against r²SCAN+rVV10": {"on_each_member's_sign": {"agree": 4, "disagree": 0}, "on_each_pair's_order": {"agree": 6, "disagree": 0}, "mean_difference": 1.23, "mean_absolute_difference_as_percent_of_the_mean_size": 67.4, "mean_absolute_difference_in_changes_between_members_as_percent_of_their_mean_size": 26.0}}}, {"quantity": "the barrier to uniform reversal by the layered hexagonal structure, in meV per formula unit", "methods_and_checks": ["DFT, from structures that the learned potential PET-MAD proposed. Each semilocal functional has its own relaxations, and any other method is a single point on those of r²SCAN+rVV10. A barrier is its top over the starting state, so it leaves out the larger climb from any lower structure on the way. Barriers have no measured values. The nearest checks against measurements follow, for r²SCAN+rVV10. The steepest slope of a uniform reversal's energy against its polarisation, in stress-free cells, against alloy films' coercive fields: 4.0 times as large on 9 values (mark 50%). This missed our marks. In clamped AlScN it's 6 times. Films switch by nuclei and moving walls. That slope's relative changes, against those of coercive fields: the changes are 39% off; 12 of 14 go the right way. This met our marks."], "members": [{"member": "n = 0 (Zn32Mg16O48)", "r²SCAN+rVV10": 51.2, "r²SCAN": 59.8, "PBEsol": 59.3, "LDA": 56.4, "HSE06": 70.0}, {"member": "n = 1 (Zn29Mg16Al2O48)", "r²SCAN+rVV10": 39.3, "r²SCAN": 48.0, "PBEsol": 45.9, "LDA": 41.2, "HSE06": 57.7}, {"member": "n = 2 (Zn26Mg16Al4O48)", "r²SCAN+rVV10": 32.2, "r²SCAN": 37.0, "PBEsol": 32.4, "LDA": 30.1, "HSE06": 40.5}, {"member": "n = 3 (Zn23Mg16Al6O48)", "r²SCAN+rVV10": 23.7, "r²SCAN": 30.6, "PBEsol": 26.4, "LDA": 21.2, "HSE06": 37.1}], "agreement": {"margin": 2.0, "all methods": {"on_each_member's_sign": {"agree": 4, "disagree": 0}, "on_each_pair's_order": {"agree": 6, "disagree": 0}}, "r²SCAN against r²SCAN+rVV10": {"on_each_member's_sign": {"agree": 4, "disagree": 0}, "on_each_pair's_order": {"agree": 6, "disagree": 0}, "mean_difference": 7.25, "mean_absolute_difference_as_percent_of_the_mean_size": 19.8, "mean_absolute_difference_in_changes_between_members_as_percent_of_their_mean_size": 15.0}, "PBEsol against r²SCAN+rVV10": {"on_each_member's_sign": {"agree": 4, "disagree": 0}, "on_each_pair's_order": {"agree": 6, "disagree": 0}, "mean_difference": 4.4, "mean_absolute_difference_as_percent_of_the_mean_size": 12.0, "mean_absolute_difference_in_changes_between_members_as_percent_of_their_mean_size": 30.8}, "LDA against r²SCAN+rVV10": {"on_each_member's_sign": {"agree": 4, "disagree": 0}, "on_each_pair's_order": {"agree": 6, "disagree": 0}, "mean_difference": 0.625, "mean_absolute_difference_as_percent_of_the_mean_size": 8.0, "mean_absolute_difference_in_changes_between_members_as_percent_of_their_mean_size": 30.2}, "HSE06 against r²SCAN+rVV10": {"on_each_member's_sign": {"agree": 4, "disagree": 0}, "on_each_pair's_order": {"agree": 6, "disagree": 0}, "mean_difference": 14.7, "mean_absolute_difference_as_percent_of_the_mean_size": 40.2, "mean_absolute_difference_in_changes_between_members_as_percent_of_their_mean_size": 40.7}}}, {"quantity": "the barrier on the lowest free path found, in meV per formula unit", "methods_and_checks": ["DFT, from structures that the learned potential PET-MAD proposed. Each semilocal functional has its own relaxations, and any other method is a single point on those of r²SCAN+rVV10. A barrier is its top over the starting state, so it leaves out the larger climb from any lower structure on the way. On a free path the rows of atoms needn't reverse in step, so its barrier depends on the cell's size. The main method is r²SCAN+rVV10. The other methods have only the saddle that is highest in the main one. Barriers have no measured values. The nearest checks against measurements follow, for r²SCAN+rVV10. The steepest slope of a uniform reversal's energy against its polarisation, in stress-free cells, against alloy films' coercive fields: 4.0 times as large on 9 values (mark 50%). This missed our marks. In clamped AlScN it's 6 times. Films switch by nuclei and moving walls. That slope's relative changes, against those of coercive fields: the changes are 39% off; 12 of 14 go the right way. This met our marks."], "members": [{"member": "n = 0 (Zn32Mg16O48)", "note": "Its rows are in step at its top.", "r²SCAN+rVV10": 51.1, "r²SCAN": 59.8, "PBEsol": 59.3, "LDA": 56.3, "HSE06": 70.0}, {"member": "n = 1 (Zn29Mg16Al2O48)", "r²SCAN+rVV10": 34.4, "r²SCAN": 42.9, "PBEsol": 41.1, "LDA": 36.3, "HSE06": 52.2}, {"member": "n = 2 (Zn26Mg16Al4O48)", "r²SCAN+rVV10": 21.1, "r²SCAN": 20.3, "PBEsol": 17.1, "LDA": 18.3, "HSE06": 18.7}, {"member": "n = 3 (Zn23Mg16Al6O48)", "r²SCAN+rVV10": 17.9, "r²SCAN": 24.4, "PBEsol": 21.2, "LDA": 16.3, "HSE06": 30.4}], "agreement": {"margin": 2.0, "all methods": {"on_each_member's_sign": {"agree": 4, "disagree": 0}, "on_each_pair's_order": {"agree": 5, "disagree": 1}}, "r²SCAN against r²SCAN+rVV10": {"on_each_member's_sign": {"agree": 4, "disagree": 0}, "on_each_pair's_order": {"agree": 5, "disagree": 1}, "mean_difference": 5.72, "mean_absolute_difference_as_percent_of_the_mean_size": 19.7, "mean_absolute_difference_in_changes_between_members_as_percent_of_their_mean_size": 27.0}, "PBEsol against r²SCAN+rVV10": {"on_each_member's_sign": {"agree": 4, "disagree": 0}, "on_each_pair's_order": {"agree": 5, "disagree": 1}, "mean_difference": 3.55, "mean_absolute_difference_as_percent_of_the_mean_size": 17.8, "mean_absolute_difference_in_changes_between_members_as_percent_of_their_mean_size": 35.4}, "LDA against r²SCAN+rVV10": {"on_each_member's_sign": {"agree": 4, "disagree": 0}, "on_each_pair's_order": {"agree": 5, "disagree": 0, "too_close_to_tell": 1}, "mean_difference": 0.675, "mean_absolute_difference_as_percent_of_the_mean_size": 9.2, "mean_absolute_difference_in_changes_between_members_as_percent_of_their_mean_size": 24.4}, "HSE06 against r²SCAN+rVV10": {"on_each_member's_sign": {"agree": 4, "disagree": 0}, "on_each_pair's_order": {"agree": 5, "disagree": 1}, "mean_difference": 11.7, "mean_absolute_difference_as_percent_of_the_mean_size": 41.4, "mean_absolute_difference_in_changes_between_members_as_percent_of_their_mean_size": 61.3}}}, {"quantity": "the polarisation that reverses by the layered hexagonal structure, in μC/cm²", "methods_and_checks": ["DFT, from structures that the learned potential PET-MAD proposed. Each semilocal functional has its own relaxations, and any other method is a single point on those of r²SCAN+rVV10. The nearest checks against measurements follow, for r²SCAN+rVV10. The polarisation, against the remanent one of AlScN, AlBN, AlYN, AlGdN, GaScN and ZnMgO films: 7% off on 15 values (mark 10%); the changes are 37% off; 6 of 6 go the right way. This met our marks."], "members": [{"member": "n = 0 (Zn32Mg16O48)", "r²SCAN+rVV10": 82.5, "r²SCAN": 82.2, "PBEsol": 82.6, "LDA": 84.9}, {"member": "n = 1 (Zn29Mg16Al2O48)", "r²SCAN+rVV10": 82.0, "r²SCAN": 81.8, "PBEsol": 82.0, "LDA": 84.1}, {"member": "n = 2 (Zn26Mg16Al4O48)", "r²SCAN+rVV10": 75.1, "r²SCAN": 75.4, "PBEsol": 75.3, "LDA": 76.8}, {"member": "n = 3 (Zn23Mg16Al6O48)", "r²SCAN+rVV10": 80.2, "r²SCAN": 80.3, "PBEsol": 80.4, "LDA": 82.1}], "agreement": {"margin": 0.3, "all methods": {"on_each_member's_sign": {"agree": 4, "disagree": 0}, "on_each_pair's_order": {"agree": 6, "disagree": 0}}, "r²SCAN against r²SCAN+rVV10": {"on_each_member's_sign": {"agree": 4, "disagree": 0}, "on_each_pair's_order": {"agree": 6, "disagree": 0}, "mean_difference": -0.025, "mean_absolute_difference_as_percent_of_the_mean_size": 0.3, "mean_absolute_difference_in_changes_between_members_as_percent_of_their_mean_size": 8.8}, "PBEsol against r²SCAN+rVV10": {"on_each_member's_sign": {"agree": 4, "disagree": 0}, "on_each_pair's_order": {"agree": 6, "disagree": 0}, "mean_difference": 0.125, "mean_absolute_difference_as_percent_of_the_mean_size": 0.2, "mean_absolute_difference_in_changes_between_members_as_percent_of_their_mean_size": 2.9}, "LDA against r²SCAN+rVV10": {"on_each_member's_sign": {"agree": 4, "disagree": 0}, "on_each_pair's_order": {"agree": 6, "disagree": 0}, "mean_difference": 2.02, "mean_absolute_difference_as_percent_of_the_mean_size": 2.5, "mean_absolute_difference_in_changes_between_members_as_percent_of_their_mean_size": 9.6}}}]}